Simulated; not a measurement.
{"formula": "CoGa2Se4", "space_group": "I-4", "property": "magnetic ground state among collinear orders", "method": {"name": "r²SCAN", "program": "dft", "known_error": "On insulators without a U in our tests, it told rightly whether a magnet has a net moment or is an antiferromagnet in 124 of 135, missed measured ordered moments by 0.4 μB on average, and gave an order to 9 of 22 that really have none. Its competing phases and elements may have used one too. Put on one zero, their energies agreed within 0.13 meV per atom in nine of ten, but about one magnetic run in fifty ended in another state."}, "notes": ["The moments are spins alone, and a site's is that within a sphere whose radius is about 0.4 of its atom's shortest bond."], "caution": "Some of these results are doubtful; see the notes after them.", "values": {"magnetic_order": "antiferromagnetic", "kind_of_order_is_decided_in_this_method": true, "net_moment_μB_per_formula_unit": 0.0, "site_moments_μB": {"Co": [2.36, -2.36], "Se": [0.04, -0.04]}, "list_of_orders": [{"order": "the ground state's order (spins opposed in half of the Co–Co pairs at 5.53 Å and half at 6.72 Å)", "energy_meV_per_magnetic_atom": -14.1}, {"order": "spins opposed in all of the Co–Co pairs at 5.53 Å and half at 6.72 Å", "energy_meV_per_magnetic_atom": -6.2}, {"order": "spins opposed in none of the Co–Co pairs at 5.53 Å and all at 6.72 Å", "energy_meV_per_magnetic_atom": -5.4}, {"order": "parallel spins", "energy_meV_per_magnetic_atom": 0}]}, "structure": {"cell": {"a": 5.534, "c": 10.927}, "sites": [["Co", "2a", 0, 0, 0], ["Ga", "2b", 0, 0, 0.5], ["Ga", "2c", 0, 0.5, 0.25], ["Se", "8g", 0.2387, 0.2596, 0.8698]], "relaxed_in": "r²SCAN", "starting_structure": "a calculated one from the Alexandria database"}, "ground_state": {"method": "r²SCAN", "program": "dft", "energy_above_hull_meV_per_atom": 0}, "notes_on_the_results": {"notes": ["By their coarse meshes of k-points, the list's energies can be several meV off.", "Spins are opposed in half of the Co–Co pairs at 5.53 Å and in half at 6.72 Å. The spins form alternating (101) layers, 4.9 Å apart.", "This is the lowest state found from five collinear starts. The list's distances and energies, per Co, are from rougher runs with fewer k-points, on the structure relaxed from parallel spins. With the full k-points, and relaxed only where that promised a gain, this state lies 13.8 meV per Co below parallel spins. Relaxing this order promised next to no gain, so its structure is the one to which the parallel start relaxed. The list leaves out the state without moments, which lies at +1874.", "Without a U, the gap in r²SCAN of a compound with moments on an open d shell can be several times too narrow."]}}